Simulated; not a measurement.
{"formula": "VMoZn4", "space_group": "F-43m", "property": "Bader charges", "method": {"name": "r²SCAN, with Bader's analysis of the density", "program": "our DFT code", "known_error": "In our tests on over 100 crystals, our DFT code's and VASP's mean charges of an element differed by 0.01 e in the median, and by about 0.3 e at most, in perchlorates, where our DFT code's match a calculation with all the electrons."}, "notes": ["A Bader charge is not an oxidation state: in a salt it's usually smaller, and in an alloy it also counts how the atoms share the space.", "Our own script averages the atoms' charges, and gives any maximum of the density on a bond between two like atoms of a non-metal or metalloid to those atoms.", "Electrons between the atoms, as in an electride, count as an atom's unless the density has a maximum there.", "The remaining notes are on the crystal's structure and ground state.", "r²SCAN can give a metal moments that are too large, or that the real one lacks, and can choose the wrong order."], "structure": {"cell": {"a": 6.932}, "sites": [["V", "4a", 0, 0, 0], ["Mo", "4c", 0.25, 0.25, 0.25], ["Zn", "16e", 0.625, 0.625, 0.625]], "relaxed_in": "r²SCAN", "starting_structure": "a calculated one from the Alexandria database"}, "values": {"mean_charges_e": {"V": 0.89, "Mo": 0.1, "Zn": -0.25}, "mean_basin_volumes_Å3": {"V": 12.3, "Mo": 18.3, "Zn": 13.2}}, "ground_state": {"method": "r²SCAN", "program": "our DFT code", "energy_above_hull_meV_per_atom": 46, "magnetic_order": "ferrimagnetic"}, "run_times": {"this_property": ["Our DFT code, r²SCAN single point with Bader charges (6 atoms, 1,024 k-points, spin-polarised): 42 s on 4 vCPUs (AMD EPYC)."]}}